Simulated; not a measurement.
{"formula": "PtCu", "space_group": "R-3m", "property": "relaxed structure and formation energy", "method": {"name": "r²SCAN", "program": "dft", "known_error": "On alloys and other crystals with few anions or none in our tests, it missed measured formation enthalpies by 0.05 eV per atom and volumes by 1.5% on average."}, "notes": ["A learned potential took the relaxation's first steps, and DFT finished it. No distortion of lower symmetry was looked for, except any that an order of spins or orbitals brings, so the crystal may be unstable against one.", "The values with spin–orbit coupling rest on a further run, with no atom moved. All the others leave it out.", "The hull is built from a list of measured and predicted phases of these elements, in the same method. Most of those were relaxed by a learned potential and then loosely by DFT, which in a few left the potential's cell as it was.", "In our tests the cohesive energies of 22 transition metals missed by 0.4 eV per atom on average, and a compound carries its elements' errors in proportion.", "The states at the Fermi level are averaged over about 0.1 eV.", "The formation energy is relative to fcc Pt and fcc Cu."], "structure": {"cell": {"a": 2.72, "c": 12.748}, "sites": [["Pt", "3a", 0, 0, 0], ["Cu", "3b", 0, 0, 0.5]], "relaxed_in": "r²SCAN", "before_relaxation": {"source": "a calculated one from the Materials Project", "space_group": "R-3m", "cell": {"a": 2.725, "c": 12.733}, "sites": [["Pt", "3a", 0, 0, 0], ["Cu", "3b", 0, 0, 0.5]]}}, "values": {"formation_energy_eV_per_atom": -0.184, "energy_above_hull_meV_per_atom": 0, "cohesive_energy_eV_per_atom": 4.97, "band_gap_eV": 0.0, "states_at_fermi_level_per_eV_per_atom": 0.38, "unenhanced_sommerfeld_coefficient_mJ_per_K2_per_mol_of_atoms": 0.89, "density_g_per_cm3": 15.77, "volume_Å3_per_atom": 13.61, "magnetic_order": "none", "formation_energy_with_spin_orbit_eV_per_atom": -0.176, "band_gap_with_spin_orbit_eV": 0.0, "states_at_fermi_level_with_spin_orbit_per_eV_per_atom": 0.39, "dimensions_of_bonding": 3, "is_polar": false, "nearest_neighbours_Å": {"Pt–Cu": 2.64}, "neighbours": {"Pt": "6 Cu at 2.64 Å and 6 Pt at 2.72 Å [cuboctahedron]", "Cu": "6 Pt at 2.64 Å and 6 Cu at 2.72 Å [cuboctahedron]"}, "lowest_mixture_of_other_formulas": [{"formula": "Pt5Cu3", "space_group": "R-3m", "share_of_atoms": 0.571, "formation_energy_eV_per_atom": -0.161, "structure_is_from": "Alexandria"}, {"formula": "PtCu2", "space_group": "I4_1/amd", "share_of_atoms": 0.429, "formation_energy_eV_per_atom": -0.159, "structure_is_from": "Alexandria"}], "energy_above_that_mixture_meV_per_atom": -24}, "measured": ["The measured Debye temperature is 314 K, from the low-temperature heat capacity, on a sample with 50.44 at.% Pt (Martin, Physical Review B, 1978).", "Measured on CuPt (Fm-3m): Sommerfeld coefficient 0.825 mJ/(K²·mol of atoms) (disordered).", "Measured on PtCu (rhombohedral mineral, R-3m): density 15.63 g/cm³ (calculated from X-ray cell)."], "notes_on_the_results": {"notes": ["Learned potentials relaxed some other structures of this formula and put them higher, and DFT didn't calculate them, so one may still be lower. The nearest are in space groups P-6m2 and Pm-3m, and are estimated to lie about 30 and 55 meV per atom higher.", "The relaxed crystal is itself among the listed phases, one from the Materials Project, and the Materials Project or the COD lists a sample in its space group.", "No lower state came from starting with parallel spins."]}, "run_times": {"relaxation_and_ground_state": ["r²SCAN single point, 4 runs (2 atoms): from 3 s (2,048 k-points, light settings) to 26 s (2,048 k-points, spin-polarised, light settings) on 4 vCPUs, summing to 47 s.", "r²SCAN relaxation (2 atoms, 4,000 k-points, 6 steps): 64 s on 4 vCPUs (Intel Xeon).", "r²SCAN relaxation (2 atoms, 8,788 k-points, 6 steps): 13 s on 16 vCPUs (AMD EPYC).", "r²SCAN single point with band energies (2 atoms, 1,728 k-points, bands at 836 k-points): 6 s on 4 vCPUs (AMD EPYC).", "r²SCAN single point with density of states (2 atoms, 5,324 k-points): 19 s on 4 vCPUs (Intel Xeon).", "r²SCAN+SOC single point with density of states (2 atoms, 5,324 k-points): 12 s on 16 vCPUs (AMD EPYC).", "Together these used 16 vCPU-minutes."]}}